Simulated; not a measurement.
{"material": "Ir(111) on Nb₂O₅(100) (B-type pentoxide structure)", "family": "metal films on oxides and halides", "design": {"metal": "Ir(111)", "substrate": "Nb2O5(100)"}, "interface": "Ir(111) on Nb₂O₅(100) (B-type pentoxide structure)", "metal_structure": "fcc", "model": "A clean film on a clean face, at 0 K. It is strained to a common cell with at least six of its atoms to a layer, and never to a smaller one or a multiple of that, even where the two lattices match, so it usually meets the face at many different sites. The work of adhesion is the work to part them, or twice the metal's surface energy if that is less. The contact angle follows from it by the Young–Dupré equation.", "method": "r²SCAN+rVV10 with PAW at 450 eV, in the DFT code. The learned potential PET-MAD searched for the face's reconstruction and the film's placing, and DFT relaxed the lowest that it found, with the ceramic's lower half held and the film's outer layers rigid. There is no dipole correction. Each material's crystal and surface energy, and an insulator's band edges, were calculated once beforehand, and aren't among this design's timed runs.", "check_against_measurements": {"summary": "The work of adhesion was compared with published wetting, mostly read at second hand (Harding 1970, Ogino 1973, Li 1992, Gladkikh 2015, and others). Nearly all is of liquid drops, whose works were divided by 0.78, the median ratio of the liquids' measured tensions to the calculated surface energies. On 46 pairs, changes were 0.73 J/m² off, against 0.84 for predicting none, but changes of substrate alone were no better than predicting none, and Fe, Co and Ni on silica came out about 1 J/m² too low. So the least change is supported only for a change of metal. A single contact angle, fitted to all pairs, does better, at 0.60. Pairs that reacted in the laboratory were left out, though some are allowed here, such as Ti on MgO. The angle was not scored, and the height and the barrier are unchecked. Three pairs that were found later, on Y₂O₃ and BaTiO₃, were missed by 0.4 to 0.6 J/m², and leave those figures nearly as they are. Only 16 of the listed crystals were compared, so the rest are unchecked, as are films of Sb, Bi and compounds.", "properties": {"work of adhesion": {"bar": "missed, with an error in a change of 0.73 J/m² where at most 0.45 was allowed, and 73% of signs right where 80% were needed", "least_change_taken_as_resolved": "0.8 J/m²"}}, "failed": {"a work of adhesion's change between two substrates": "an error in a change of 0.68 J/m², against a bar of 0.45 and 0.60 for predicting no change"}}, "warnings": ["A barrier below about 1 eV may be no barrier at all, since r²SCAN's Fermi level stops near its own conduction edge, which lies up to 0.8 eV below HSE06's.", "There is no Hubbard U, and no spin unless the metal is a magnet, so electrons that pass to the oxide's cations are poorly described."], "work_of_adhesion_J_per_m2": 1.12, "work_to_part_J_per_m2": 1.12, "work_to_part_before_sides_relax_J_per_m2": 1.84, "work_to_part_by_PET_MAD_J_per_m2": 0.71, "given_back_as_sides_relax_J_per_m2": {"film": 0.07, "ceramic": 0.65}, "contact_angle_degrees": 128, "metal_surface_energy_J_per_m2": 2.91, "ceramic_surface_energy_mean_of_both_faces_J_per_m2": 1.17, "first_layer_above_highest_ceramic_atom_angstrom": 2.03, "first_layer_to_nearest_ceramic_atom": {"Ir–O": {"least_angstrom": 2.07, "mean_angstrom": 2.63, "film_atoms": 13, "film_atoms_near_the_least": 6, "near_means_within_angstrom": 0.35}, "Ir–Nb": {"least_angstrom": 2.6, "mean_angstrom": 3.18, "film_atoms": 13, "film_atoms_near_the_least": 1, "near_means_within_angstrom": 0.35}}, "in_the_top_angstrom_of_a_cell_of_the_bare_face": "4 O and 2 Nb", "area_angstrom2": 81.0, "film_principal_strains": [0.0326, -0.0518], "angle_as_laid_between_film_shortest_in_plane_bond_and_face_shortest_repeat_degrees": 9.2, "k_mesh": [4, 3, 1], "electron_barrier_with_HSE06_edges_eV": 0.76, "ceramic_HSE06_gap_on_its_mesh_eV": 4.18, "barrier_range_over_the_middle_atoms_eV": 0.58, "barrier_definition": "The bulk's HSE06 conduction edge, lined up on the electrostatic potential at the slab's middle atoms, less the slab's r²SCAN+rVV10 Fermi level. The range is the span of those atoms' line-ups. That span is between single sites of a thin, relaxed slab, and isn't the mean's error. In 173 test designs the innermost atoms alone moved the mean by at most about 0.25 eV.", "bulk_HSE06_and_r2SCAN_edges_seconds_on_16_CPUs": 34, "crystals": ["Nb₂O₅ is indexed in C2/c, with a = 12.775 Å, b = 4.868 Å, c = 5.549 Å, β = 105.1°, as DFT relaxed it. It started from the Crystallography Open Database's entry 1528678, which PET-MAD relaxed first."], "structure_relaxed_by_PET_MAD": {"cell_angstrom": [[4.868, 5.549, 0.0], [-9.736, 5.549, 0.0], [0.0, 0.0, 31.075]], "elements": ["O", "O", "O", "O", "O", "O", "Nb", "Nb", "Nb", "Nb", "Nb", "Nb", "O", "O", "O", "O", "O", "O", "O", "O", "O", "O", "O", "O", "O", "O", "O", "O", "O", "O", "Nb", "Nb", "Nb", "Nb", "Nb", "Nb", "O", "O", "O", "O", "O", "O", "O", "O", "O", "O", "O", "O", "Nb", "Nb", "Nb", "Nb", "Nb", "Nb", "O", "O", "O", "O", "O", "O", "O", "O", "O", "O", "O", "O", "O", "O", "O", "O", "O", "O", "Nb", "Nb", "Nb", "Nb", "Nb", "Nb", "O", "O", "O", "O", "O", "O", "Ir", "Ir", "Ir", "Ir", "Ir", "Ir", "Ir", "Ir", "Ir", "Ir", "Ir", "Ir", "Ir", "Ir", "Ir", "Ir", "Ir", "Ir", "Ir", "Ir", "Ir", "Ir", "Ir", "Ir", "Ir", "Ir", "Ir", "Ir", "Ir", "Ir", "Ir", "Ir", "Ir", "Ir", "Ir", "Ir", "Ir", "Ir", "Ir", "Ir", "Ir", "Ir", "Ir", "Ir", "Ir", "Ir", "Ir", "Ir", "Ir", "Ir", "Ir", "Ir"], "positions_angstrom": [[-5.029, 3.456, 5.5], [-5.029, 9.005, 5.5], [-0.161, 3.456, 5.5], [-4.705, 6.231, 5.501], [0.163, 0.683, 5.501], [0.163, 6.231, 5.501], [-3.788, 10.16, 6.29], [1.08, 4.612, 6.29], [-3.788, 4.612, 6.29], [-1.082, 7.386, 6.291], [-5.95, 7.386, 6.291], [-1.082, 1.837, 6.291], [-2.546, 8.746, 6.31], [2.322, 3.198, 6.31], [-2.546, 3.198, 6.31], [-2.32, 5.971, 6.31], [-7.188, 5.971, 6.31], [2.548, 5.971, 6.31], [-0.503, 7.501, 8.089], [-5.371, 7.501, 8.089], [-0.503, 1.952, 8.089], [-4.365, 10.275, 8.088], [0.503, 4.726, 8.088], [-4.365, 4.726, 8.088], [-2.711, 6.636, 9.42], [-7.579, 6.636, 9.42], [2.157, 6.636, 9.42], [-2.157, 9.411, 9.42], [2.711, 3.862, 9.42], [-2.157, 3.862, 9.42], [-1.182, 7.946, 9.815], [-6.05, 7.946, 9.815], [-1.182, 2.398, 9.815], [-8.554, 5.172, 9.814], [1.182, 5.172, 9.814], [-3.686, 5.172, 9.814], [-0.35, 6.066, 10.628], [-5.218, 6.066, 10.628], [-0.35, 0.518, 10.628], [-4.518, 8.84, 10.628], [0.35, 3.292, 10.628], [-4.518, 3.292, 10.628], [-2.086, 7.779, 11.743], [-6.962, 7.766, 11.733], [-2.083, 2.229, 11.754], [-7.644, 4.996, 11.74], [2.084, 5.01, 11.751], [-2.773, 5.015, 11.74], [-1.226, 5.89, 12.497], [-6.101, 5.869, 12.495], [3.596, 5.897, 12.59], [-3.645, 8.66, 12.5], [1.232, 3.098, 12.482], [-3.62, 3.123, 12.513], [-5.144, 4.416, 12.954], [-5.147, 9.986, 12.943], [-0.268, 4.436, 12.95], [-4.597, 7.199, 12.942], [0.258, 1.657, 12.952], [0.311, 7.206, 12.951], [-2.99, 9.09, 14.3], [1.977, 3.5, 14.253], [-2.903, 3.623, 14.281], [-1.852, 6.399, 14.286], [-6.8, 6.294, 14.267], [2.953, 6.258, 14.402], [-4.614, 10.86, 15.967], [0.372, 5.362, 15.823], [-4.574, 5.4, 16.002], [-0.125, 8.214, 15.978], [-5.18, 8.083, 15.944], [-0.242, 2.544, 15.835], [-3.623, 9.171, 16.045], [1.325, 3.7, 15.969], [-3.459, 3.853, 16.04], [-1.101, 6.587, 15.975], [-6.211, 6.436, 16.022], [-1.168, 0.961, 16.144], [-2.653, 7.632, 16.805], [-7.723, 7.401, 16.806], [-2.572, 2.312, 16.912], [-6.987, 4.76, 16.81], [2.728, 4.584, 16.889], [-2.021, 5.038, 16.823], [-0.38, 8.15, 19.006], [3.315, 11.062, 18.828], [2.221, 8.51, 18.916], [-1.902, 10.298, 18.883], [-3.0, 7.723, 18.877], [0.708, 10.69, 19.003], [-4.511, 9.845, 19.007], [-0.738, 12.844, 19.016], [-5.965, 11.977, 19.021], [-7.101, 9.5, 18.913], [-3.351, 12.518, 18.855], [-8.653, 11.573, 19.034], [-4.857, 14.576, 19.027], [0.853, 9.162, 21.167], [-0.326, 6.566, 21.157], [3.438, 9.575, 21.174], [-0.684, 11.284, 21.175], [-1.785, 8.751, 21.156], [1.961, 11.733, 21.152], [-3.274, 10.898, 21.123], [-4.377, 8.311, 21.158], [-4.766, 12.994, 21.165], [-5.904, 10.436, 21.217], [-2.15, 13.467, 21.156], [-7.407, 12.576, 21.211], [-8.53, 10.01, 21.189], [2.041, 10.162, 23.361], [0.918, 7.601, 23.361], [-0.206, 5.04, 23.361], [0.543, 12.296, 23.361], [-0.58, 9.736, 23.361], [-1.704, 7.175, 23.361], [-2.078, 11.87, 23.361], [-3.202, 9.309, 23.361], [-3.576, 14.004, 23.361], [-4.7, 11.443, 23.361], [-5.823, 8.882, 23.361], [-6.197, 13.577, 23.361], [-7.321, 11.016, 23.361], [-0.456, 8.17, 25.575], [3.289, 11.158, 25.575], [2.166, 8.597, 25.575], [-1.954, 10.304, 25.575], [-3.077, 7.744, 25.575], [0.668, 10.731, 25.575], [-4.575, 9.878, 25.575], [-0.83, 12.865, 25.575], [-6.073, 12.012, 25.575], [-7.196, 9.451, 25.575], [-3.451, 12.439, 25.575], [-8.694, 11.585, 25.575], [-4.949, 14.573, 25.575]]}, "structure_relaxed_by_DFT": {"cell_angstrom": [[4.868, 5.549, 0.0], [-9.736, 5.549, 0.0], [0.0, 0.0, 31.075]], "elements": ["O", "O", "O", "O", "O", "O", "Nb", "Nb", "Nb", "Nb", "Nb", "Nb", "O", "O", "O", "O", "O", "O", "O", "O", "O", "O", "O", "O", "O", "O", "O", "O", "O", "O", "Nb", "Nb", "Nb", "Nb", "Nb", "Nb", "O", "O", "O", "O", "O", "O", "O", "O", "O", "O", "O", "O", "Nb", "Nb", "Nb", "Nb", "Nb", "Nb", "O", "O", "O", "O", "O", "O", "O", "O", "O", "O", "O", "O", "O", "O", "O", "O", "O", "O", "Nb", "Nb", "Nb", "Nb", "Nb", "Nb", "O", "O", "O", "O", "O", "O", "Ir", "Ir", "Ir", "Ir", "Ir", "Ir", "Ir", "Ir", "Ir", "Ir", "Ir", "Ir", "Ir", "Ir", "Ir", "Ir", "Ir", "Ir", "Ir", "Ir", "Ir", "Ir", "Ir", "Ir", "Ir", "Ir", "Ir", "Ir", "Ir", "Ir", "Ir", "Ir", "Ir", "Ir", "Ir", "Ir", "Ir", "Ir", "Ir", "Ir", "Ir", "Ir", "Ir", "Ir", "Ir", "Ir", "Ir", "Ir", "Ir", "Ir", "Ir", "Ir"], "positions_angstrom": [[-5.029, 3.456, 5.5], [-5.029, 9.005, 5.5], [-0.161, 3.456, 5.5], [-4.705, 6.231, 5.501], [0.163, 0.683, 5.501], [0.163, 6.231, 5.501], [-3.788, 10.16, 6.29], [1.08, 4.612, 6.29], [-3.788, 4.612, 6.29], [-1.082, 7.386, 6.291], [-5.95, 7.386, 6.291], [-1.082, 1.837, 6.291], [-2.546, 8.746, 6.31], [2.322, 3.198, 6.31], [-2.546, 3.198, 6.31], [-2.32, 5.971, 6.31], [-7.188, 5.971, 6.31], [2.548, 5.971, 6.31], [-0.503, 7.501, 8.089], [-5.371, 7.501, 8.089], [-0.503, 1.952, 8.089], [-4.365, 10.275, 8.088], [0.503, 4.726, 8.088], [-4.365, 4.726, 8.088], [-2.711, 6.636, 9.42], [-7.579, 6.636, 9.42], [2.157, 6.636, 9.42], [-2.157, 9.411, 9.42], [2.711, 3.862, 9.42], [-2.157, 3.862, 9.42], [-1.182, 7.946, 9.815], [-6.05, 7.946, 9.815], [-1.182, 2.398, 9.815], [-8.554, 5.172, 9.814], [1.182, 5.172, 9.814], [-3.686, 5.172, 9.814], [-0.35, 6.066, 10.628], [-5.218, 6.066, 10.628], [-0.35, 0.518, 10.628], [-4.518, 8.84, 10.628], [0.35, 3.292, 10.628], [-4.518, 3.292, 10.628], [-2.081, 7.787, 11.714], [-6.956, 7.769, 11.715], [-2.09, 2.221, 11.726], [-7.639, 4.998, 11.719], [2.075, 5.005, 11.73], [-2.78, 5.017, 11.703], [-1.248, 5.901, 12.503], [-6.109, 5.888, 12.512], [3.571, 5.911, 12.639], [-3.63, 8.685, 12.531], [1.249, 3.11, 12.51], [-3.62, 3.123, 12.499], [-5.136, 4.429, 12.944], [-5.14, 9.992, 12.944], [-0.274, 4.452, 12.932], [-4.588, 7.205, 12.925], [0.238, 1.672, 12.933], [0.3, 7.212, 12.946], [-2.937, 9.1, 14.267], [1.933, 3.521, 14.242], [-2.838, 3.677, 14.174], [-1.89, 6.419, 14.246], [-6.813, 6.339, 14.231], [2.9, 6.254, 14.361], [-4.61, 10.93, 15.753], [0.387, 5.504, 15.801], [-4.558, 5.471, 15.946], [-0.122, 8.322, 15.819], [-5.188, 8.128, 15.817], [-0.276, 2.586, 15.71], [-3.721, 9.29, 15.999], [1.21, 3.825, 15.967], [-3.423, 3.977, 15.927], [-1.129, 6.756, 15.933], [-6.235, 6.499, 16.022], [-1.176, 1.035, 16.186], [-2.674, 7.677, 16.722], [-7.774, 7.406, 16.72], [-2.617, 2.403, 16.777], [-6.967, 4.774, 16.705], [2.768, 4.513, 16.759], [-1.978, 5.077, 16.709], [-0.321, 8.171, 18.852], [3.355, 11.064, 18.71], [2.276, 8.515, 18.798], [-1.859, 10.295, 18.76], [-2.944, 7.724, 18.782], [0.746, 10.677, 18.853], [-4.467, 9.826, 18.842], [-0.679, 12.838, 18.857], [-5.92, 11.964, 18.782], [-7.044, 9.512, 18.783], [-3.306, 12.516, 18.756], [-8.613, 11.58, 18.866], [-4.8, 14.598, 18.846], [0.888, 9.162, 21.024], [-0.274, 6.574, 21.0], [3.485, 9.566, 21.009], [-0.644, 11.285, 21.016], [-1.745, 8.743, 21.002], [1.996, 11.72, 20.994], [-3.247, 10.888, 20.975], [-4.345, 8.319, 21.016], [-4.73, 13.007, 21.006], [-5.865, 10.43, 21.052], [-2.112, 13.445, 20.995], [-7.365, 12.555, 21.039], [-8.49, 10.001, 21.021], [2.081, 10.158, 23.211], [0.958, 7.597, 23.211], [-0.165, 5.036, 23.211], [0.584, 12.292, 23.211], [-0.54, 9.731, 23.211], [-1.663, 7.17, 23.211], [-2.038, 11.865, 23.211], [-3.161, 9.304, 23.211], [-3.536, 13.999, 23.211], [-4.659, 11.438, 23.211], [-5.782, 8.878, 23.211], [-6.157, 13.572, 23.211], [-7.28, 11.012, 23.211], [-0.415, 8.166, 25.425], [3.33, 11.154, 25.425], [2.206, 8.593, 25.425], [-1.913, 10.3, 25.425], [-3.036, 7.739, 25.425], [0.708, 10.727, 25.425], [-4.534, 9.873, 25.425], [-0.79, 12.861, 25.425], [-6.032, 12.008, 25.425], [-7.156, 9.447, 25.425], [-3.411, 12.434, 25.425], [-8.653, 11.581, 25.425], [-4.909, 14.568, 25.425]]}, "run_times": ["search of a film's placings with PET-MAD (136 atoms): 175 s on 16 vCPUs (AMD EPYC).", "r²SCAN+rVV10 relaxation of a slab, 5 runs (52 to 136 atoms): 32 to 931 s each on 16 vCPUs (AMD EPYC, Intel Xeon).", "r²SCAN+rVV10 levels of a slab (136 atoms): 127 s on 16 vCPUs (AMD EPYC)."]}